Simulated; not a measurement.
{"formula": "Sr2CaWO6", "space_group": "P2_1/c", "property": "point defect", "of": {"defect": "La on Sr's site"}, "method": {"name": "HSE06 supercell at one k-point, with the atoms held where r²SCAN left them after a search in PBEsol, and corrected for its size", "program": "VASP 6.6.1, with our DFT code for the band gap and the permittivities, and pydefect 0.10.1 for the correction"}, "notes": ["Charges from +1 to −1 were calculated, in a supercell of 80 atoms whose images lie 11.5 Å apart. There, at one mean-value k-point, away from Γ, VASP relaxed ten defect structures with PBEsol, and then, with r²SCAN, the best at each charge that the defect held. A relaxation stops, often at its first step in the second functional, once it is predicted to gain under 4 meV more in the first or 8 meV in the second, and that gain is counted. One that runs out of steps may have up to 50 meV left. The size correction (after Kumagai and Oba) uses a static permittivity of 19 to 21 by axis.", "Only the nearest neighbours are listed, so longer bonds may be left out.", "In such a compound of W, HSE06's gap may be too wide as well as too narrow, and the levels' depths err with it.", "The remaining notes are on the crystal's structure and ground state.", "In a wide-gap oxide of Ti, V, Nb, Ta, Mo or W, the gap in r²SCAN is typically 0 to 15% below the measured edge of absorption, by our tests."], "caution": "Some of these results are doubtful; see the notes after them.", "structure": {"cell": {"a": 5.759, "b": 5.876, "c": 10.026, "beta": 125.22}, "sites": [["Sr", "4e", 0.2391, 0.0426, 0.7485], ["Ca", "2a", 0, 0, 0], ["W", "2d", 0.5, 0, 0.5], ["O", "4e", 0.1918, 0.1874, 0.4602], ["O", "4e", 0.2691, 0.7325, 0.4524], ["O", "4e", 0.3557, 0.0271, 0.2733]], "relaxed_in": "r²SCAN", "starting_structure": "a measured one from the Crystallography Open Database"}, "values": {"host_band_gap_eV": 4.63, "stable_charges": [1, 0], "further_charges_may_be_stable": true, "transition_levels": [{"charges": "+1/0", "above_valence_band_eV": null, "below_conduction_band_eV": null}]}, "ground_state": {"method": "r²SCAN", "program": "our DFT code", "energy_above_hull_meV_per_atom": 0, "magnetic_order": "none"}, "notes_on_the_results": {"notes": ["VASP then ran HSE06 on two of the defect's structures and on the perfect cell, with the atoms held. Those are the states that were stable in r²SCAN or might become so, with any other spin that lay lowest in PBEsol but that neither of the two could hold, and the hybrid hasn't tested any other charge. The valence-band top is the perfect cell's highest level, moved by r²SCAN's step from its k-point to the true top, and the gap of 4.6 eV is HSE06's by our DFT code. These values leave out spin–orbit coupling, which narrows the ground state's gap by 0.04 eV.", "As the Fermi level rises through the gap, the defect's charge goes from +1 to 0. (+1/0) isn't settled: at a charge of 0, the study in r²SCAN, with self-interaction taken out, traps its electron, and the hybrid binds it less than that study does, and by under 0.6 eV if at all, on a structure from that study. It isn't known whether the defect can turn negative.", "Counting from the valence-band top, the study from r²SCAN's energies, in the same gap, has (+1/0) at 3.87 eV. That study's energy at a charge of 0 isn't plain r²SCAN's, whose self-interaction tends to spread a carrier. The trapped electron's energy is taken from its orbital, as calculated in the same structure without that carrier.", "At a charge of +1, it has 8 O at 2.41 to 2.85 Å, where Sr had 8 O at 2.50 to 2.91 Å.", "With self-interaction taken out, the study in r²SCAN traps an electron 0.76 eV from the conduction-band bottom, at a charge of 0. Methods can differ by half an eV or more on such a carrier, even on one structure.", "Where La has a partly filled d or f shell, its levels are less sure, since its structures and spins come from semilocal functionals, and a hybrid too can misplace such a shell. At a charge of −1 the extra electrons spread widely from each of the search's usual starting structures that settled in PBEsol, whose conduction band lies too low. So four distorted starting structures were relaxed again at a k-point where that band lies 0.11 eV higher. None gave a settled structure with those electrons localised in the gap. A DX centre isn't ruled out.", "These further numbers aren't settled. A state at a charge of 0 isn't counted, since a carrier is bound less than in r²SCAN with its self-interaction taken out. If it is counted, then by HSE06's own states, at +1 and 0, (+1/0) lies 0.43 eV below the conduction-band bottom.", "No starting structure put a second electron into the first one's distortion, so a state with two may lie lower than any here, which would deepen its level or add one."], "on_the_method": {"known_error": "Twenty donors' levels were 0.13 eV from measured ones on average, but the eight deeper than 0.1 eV were 0.3 off and the worst 1.2."}}, "run_times": {"this_property": ["Our DFT code, r²SCAN single point (20 atoms, 36 k-points): 10 s on 4 vCPUs (Intel Xeon).", "Our DFT code, HSE06 single point with band energies (20 atoms, 24 k-points, bands at 5 k-points): 2.0 min on 16 vCPUs (AMD EPYC).", "Our DFT code, r²SCAN single point with band energies (20 atoms, 64 k-points, bands at 4 k-points): 17 s on 4 vCPUs (AMD EPYC).", "Our DFT code, r²SCAN DFPT Γ-point phonons, permittivity and Born charges with their ground state (20 atoms, 36 k-points, further k-points of its own for the field's response): 57 s on 16 vCPUs (AMD EPYC).", "pydefect, finite-size charge corrections, 18 runs: 2 to 3 s each on 4 vCPUs (AMD EPYC), summing to 48 s.", "Its runs, timed or not, include those on the perfect crystal, and the semilocal search for the defect's structures."]}}